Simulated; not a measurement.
{"formula": "TiMo5", "space_group": "Cmmm", "property": "relaxed structure and formation energy", "method": {"name": "r²SCAN", "program": "dft", "known_error": "On alloys and other crystals with few anions or none in our tests, it missed measured formation enthalpies by 0.05 eV per atom and volumes by 1.5% on average. Its competing phases and elements may have used any of our builds. Put on one zero, their energies agreed within 0.13 meV per atom in nine of ten, but about one magnetic run in fifty ended in another state."}, "notes": ["A learned potential took the relaxation's first steps, and DFT finished it. No distortion of lower symmetry was looked for, except any that an order of spins or orbitals brings, so the crystal may be unstable against one.", "The hull is built from a list of measured and predicted phases of these elements, in the same method. Most of those were relaxed by a learned potential and then loosely by DFT, which in a few left the potential's cell as it was.", "In our tests the cohesive energies of 22 transition metals missed by 0.4 eV per atom on average, and a compound carries its elements' errors in proportion.", "The states at the Fermi level are averaged over about 0.1 eV.", "A label such as Mo1 counts that element's sites, in the structure's order.", "The formation energy is relative to ω-Ti (lower in r²SCAN than its usual form) and bcc Mo."], "values": {"formation_energy_eV_per_atom": -0.09, "energy_above_hull_meV_per_atom": 28, "cohesive_energy_eV_per_atom": 5.56, "band_gap_eV": 0.0, "states_at_fermi_level_per_eV_per_atom": 0.55, "unenhanced_sommerfeld_coefficient_mJ_per_K2_per_mol_of_atoms": 1.3, "density_g_per_cm3": 9.36, "volume_Å3_per_atom": 15.6, "magnetic_order": "none", "dimensions_of_bonding": 3, "is_polar": false, "nearest_neighbours_Å": {"Mo–Mo": 2.71, "Ti–Mo": 2.73}, "neighbours": {"Ti": "12 Mo (4 at 2.73, 4 at 2.75 and 4 at 3.14 Å) and 2 Ti at 3.15 Å", "Mo1": "10 Mo (4 at 2.71, 2 at 3.15 and 4 at 3.17 Å) and 4 Ti at 2.73 Å", "Mo2": "12 Mo (8 at 2.71 to 2.73 and 4 at 3.15 to 3.17 Å) and 2 Ti at 3.14 Å", "Mo3": "12 Mo (6 at 2.71 to 2.73 and 6 at 3.11 to 3.17 Å) and 2 Ti at 2.75 Å"}, "lowest_mixture_of_other_formulas": [{"formula": "Ti2Mo13", "space_group": "P-1", "share_of_atoms": 0.5, "formation_energy_eV_per_atom": -0.098, "structure_is_by_analogy": true}, {"formula": "TiMo4", "space_group": "R-3m", "share_of_atoms": 0.5, "formation_energy_eV_per_atom": -0.137, "structure_is_from": "OQMD"}], "energy_above_that_mixture_meV_per_atom": 28}, "structure": {"cell": {"a": 4.458, "b": 13.348, "c": 3.146}, "sites": [["Ti", "2a", 0, 0, 0], ["Mo", "2c", 0.5, 0, 0.5], ["Mo", "4i", 0, 0.3344, 0], ["Mo", "4j", 0, 0.1689, 0.5]], "relaxed_in": "r²SCAN", "before_relaxation": {"source": "a calculated one from the Alexandria database", "space_group": "Cmmm", "cell": {"a": 4.469, "b": 13.404, "c": 3.16}, "sites": [["Ti", "2a", 0, 0, 0], ["Mo", "2c", 0.5, 0, 0.5], ["Mo", "4i", 0, 0.3343, 0], ["Mo", "4j", 0, 0.1684, 0.5]]}}, "notes_on_the_results": {"notes": ["Another structure of this formula, one from OQMD in space group C2/m, lies 25 meV per atom below the crystal. That structure has a formation energy of −0.115 eV per atom and 15.6 Å³ per atom, and is listed with 6 atoms in its primitive cell. On its own mesh of k-points, that structure's gap is zero in r²SCAN.", "No lower state came from starting with parallel spins."]}, "run_times": {"relaxation_and_ground_state": ["The learned potential PET-MAD, first guess at the structure, which DFT may not use (6 atoms): 36 s on 4 vCPUs (AMD EPYC).", "r²SCAN single point, 5 runs (6 atoms): from 11 s (105 k-points, spin-polarised) to 25 s (936 k-points) on 4 vCPUs (Intel Xeon), summing to 87 s.", "r²SCAN relaxation (6 atoms, 384 k-points, 7 steps): 22 s on 4 vCPUs (Intel Xeon).", "r²SCAN relaxation (6 atoms, 936 k-points, 5 steps): 10 s on 16 vCPUs (AMD EPYC).", "r²SCAN single point with band energies (6 atoms, 486 k-points, bands at 367 k-points): 10 s on 16 vCPUs (Intel Xeon).", "Together these used 15 vCPU-minutes."]}}